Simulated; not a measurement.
{"formula": "Lu2In", "space_group": "P6_3/mmc", "property": "surface energy and work function", "of": {"face": "(1 0 -1 0)", "termination": "LuIn, with 2 Lu at 1.51 Å beneath it as cut"}, "method": {"name": "r²SCAN on a slab", "program": "dft", "known_error": "In our r²SCAN tests on four faces of Fe and Ni, work functions were 0.25 to 1.0 eV too low, and Fe's mean surface energy matched measurement; other magnets' are untested."}, "notes": ["The slab was started in the crystal's magnetic order, and no other was tried at the face.", "The surface stress is rough: in our test on one face of a metal, it went from 0.8 to 1.9 N/m with the mesh and the thickness.", "The cut breaks 23.3 Lu–In (3.02 to 3.44 Å) and 11.7 Lu–Lu (3.44 Å) bonds per nm², for the two new faces together.", "The slab is bare and stoichiometric. A learned potential (PET-OMat) chose its cut and starting positions, from which r²SCAN relaxed it. A reconstruction may have been missed, and no other thickness was tried."], "caution": "The crystal's structure or ground state is in some doubt; see the notes after the results.", "structure": {"cell": {"a": 5.237, "c": 6.556}, "sites": [["Lu", "2a", 0, 0, 0], ["Lu", "2c", "1/3", "2/3", 0.25], ["In", "2d", "1/3", "2/3", 0.75]], "relaxed_in": "r²SCAN", "starting_structure": "a calculated one from the Materials Project", "slab": {"atoms": 18, "thickness_A": 13.6, "surface_cell": {"a": 5.24, "b": 6.56, "gamma": 90.0}}}, "values": {"surface_energy_J_per_m2": 1.18, "work_function_eV": 3.61, "tensile_surface_stress_averaged_over_directions_N_per_m": 1.5, "outer_atoms_move_out_from_slab_middle_A": {"Lu": 0.01, "In": -0.08}}, "ground_state": {"method": "r²SCAN", "program": "dft", "energy_above_hull_meV_per_atom": 0, "magnetic_order": "ferromagnetic", "kind_of_order_is_decided_in_this_method": false}, "notes_on_the_results": {"notes": ["Another cut of this face gives 1.19 J/m².", "The remaining notes are on the crystal's structure and ground state.", "The magnetic order is undecided, since the lowest states are too close to rank with confidence. DFT often gives a metal weak moments that the real one lacks, so this one's may not be real."]}, "run_times": {"this_property": ["The learned potential PET-OMat, first guess at the structure, which DFT may not use (6 atoms): 7 s on 4 vCPUs (Intel Xeon).", "The learned potential PET-OMat, screening and relaxations of candidate slabs, 3 runs (at most 96 atoms): from 34 s (1 face) to 3.3 min (13 faces) on 16 vCPUs (AMD EPYC), summing to 4.5 min.", "r²SCAN relaxation in a fixed cell, 2 runs (spin-polarised, cell with vacuum): 4.8 min (24 atoms, 24 k-points, 5 steps) and 5.4 min (18 atoms, 42 k-points, 4 steps) on 4 vCPUs.", "r²SCAN relaxation in a fixed cell, 4 runs (spin-polarised, cell with vacuum): from 34 s (12 atoms, 49 k-points, 4 steps) to 12 min (36 atoms, 24 k-points, 7 steps) on 16 vCPUs (AMD EPYC), summing to 20 min.", "r²SCAN single point, 5 runs (spin-polarised): from 40 s (6 atoms, 1,210 k-points) to 14 min (24 atoms, 54 k-points, cell with vacuum) on 4 vCPUs, summing to 27 min.", "r²SCAN single point, 6 runs: from 31 s (12 atoms, 810 k-points) to 10 min (36 atoms, 54 k-points, spin-polarised, cell with vacuum) on 16 vCPUs (AMD EPYC), summing to 17 min.", "Together these used 14 vCPU-hours.", "These runs were for 5 cuts of its faces together."]}}